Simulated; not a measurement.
{"material": "VAu₂ on c-BN(001)", "family": "contacts to nitride semiconductors", "design": {"semiconductor": "c-BN", "face": "(001)", "contact": "VAu2"}, "method": "Our DFT code. The contact is strained by up to 7% to fit the semiconductor's face, in up to eight orientations. For each, the learned potential PET-MAD searches where the two crystals end and how their outer atoms lie. Cells are ranked by its interface energy plus its energy for straining 1 nm of the contact. The lowest four, of those within 0.4 J/m² of the lowest, are relaxed in r²SCAN with PAW at 480 eV. Each alternates semiconductor and contact, with no vacuum and two interfaces, which are searched separately. Unless the face is polar, its barrier is the mean of the two. The electrostatic potential in the semiconductor's middle places the bulk's HSE06 band edges against r²SCAN's Fermi level, and the result is the mean over the cells. A cell's k-mesh is shifted to leave out the zone's centre and its other high-symmetry points, so that r²SCAN's narrow gap holds the Fermi level back less. VASP supplied the edges' small steps from the k-mesh to the true extrema, and the valence edge's rise by spin–orbit coupling.", "check_against_measurements": {"summary": "This method failed its comparison with measurements on such contacts. Against published electron barriers of 13 contacts on GaN and AlN, it was 1.16 eV off (root mean square), though studies of n-type and p-type layers differ by more than that among themselves. Within one study, the difference between two contacts was 1.00 eV off, which is worse than the 0.42 eV of predicting none. AlGaN₂, BN, most compounds and interface energies are unchecked. That comparison came before the search was made to favour stoichiometric faces, and a rerun of most of its cases was still worse than predicting none. The calculated gaps of GaN and AlN are 3.15 and 5.61 eV, against a measured 3.43 (Liu et al., MRS Proceedings) and 6.02 (Physical Review B 82, 075208, 2010). So these values are this method's, and aren't known to be a real contact's.", "properties": {}}, "no_result": "1 of its 1 searches gave no sound cell, as atoms overlapped or sank too deep into the semiconductor, no metal was left, or their runs were lost.", "run_times": ["structure search with the learned potential PET-MAD, 2 runs (175 to 185 atoms): 1,113 to 1,252 s each on 16 vCPUs (AMD EPYC)."]}